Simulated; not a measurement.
{"formula": "ZnS", "space_group": "P3m1", "property": "elastic stiffness", "method": {"name": "r²SCAN, from the stresses under strains of about 1% with the atoms relaxed, at 0 K", "program": "dft", "known_error": "In our tests of r²SCAN on semiconductors and insulators without moments, the bulk modulus was typically 6% from the measured one (167 crystals), and the shear modulus 4%, mostly too high (57)."}, "notes": ["The constants are the independent ones, in Voigt's notation, with x along a and y in the plane of a and b.", "The first three moduli are a polycrystal's, as Hill's means of Reuss's and Voigt's bounds, and they give the sound speeds and the Debye temperature. The hydrostatic bulk modulus is a single crystal's, in the limit of zero pressure. The minimum conductivity is Cahill's estimate of what vibrations alone would carry in the same solid fully disordered, at high temperature, and isn't the crystal's.", "An elastically stable crystal can still have unstable vibrations.", "The remaining notes are on the crystal's structure and ground state.", "The gap in r²SCAN is typically 20 to 30% too narrow, by our tests."], "values": {"bulk_modulus_GPa": 78.5, "shear_modulus_GPa": 35.7, "young_modulus_GPa": 93.0, "poisson_ratio": 0.3, "elastically_stable": true, "elastic_constants_GPa": {"C11": 130, "C12": 59.9, "C13": 45.1, "C33": 147, "C44": 30.6, "C14": 0.0}, "density_g_per_cm3": 4.13, "hydrostatic_bulk_modulus_GPa": 78.5, "bulk_modulus_bounds_GPa": [78.5, 78.5], "shear_modulus_bounds_GPa": [35.1, 36.3], "universal_anisotropy_index": 0.17, "bulk_over_shear_modulus": 2.2, "young_moduli_along_x_y_z_GPa": [97.3, 97.3, 126], "linear_compressibilities_along_x_y_z_per_TPa": [4.29, 4.29, 4.17], "longitudinal_sound_speed_km_per_s": 5.52, "transverse_sound_speed_km_per_s": 2.94, "mean_sound_speed_km_per_s": 3.28, "debye_temperature_K": 363, "minimum_lattice_thermal_conductivity_W_per_m_K": 0.87}, "measured": ["Measured on ZnS (F-43m): Debye temperature 346 K (from elastic constants, from measured elastic constants).", "Measured on ZnS (phase not stated): Debye temperature 315 K (calorimetric, limit T to 0 K).", "Measured on ZnS (zinc blende, F-43m): Debye temperature 329 K (from elastic constants).", "Measured on ZnS (phase not stated): Poisson's ratio 0.31 (ceramic, 293 K, polycrystal average computed from measured single-crystal data).", "Measured on ZnS (F-43m): Poisson's ratio 0.28 (multispectral grade).", "Measured on ZnS (phase not stated): Poisson's ratio 0.29.", "Measured on ZnS (phase not stated): Young's modulus 74.5 GPa (FLIR grade).", "Measured on ZnS (F-43m): Young's modulus 87.6 GPa.", "Measured on ZnS (phase not stated): Young's modulus 74.5 GPa (CVD).", "Measured on ZnS (β, F-43m): bulk modulus 76.6 GPa.", "Measured on ZnS (F-43m): bulk modulus 77.1 GPa.", "Measured on ZnS (cubic, F-43m): bulk modulus 77.1 GPa.", "Measured on ZnS (phase not stated): density 4.05 g/cm³.", "Measured on ZnS (phase not stated): density 4 g/cm³ (pigment).", "Measured on ZnS (wurtzite, P63mc): density 4.09 g/cm³ (natural mineral).", "Measured on ZnS (F-43m): longitudinal speed of sound 5.398 km/s (295 K, Voigt-Reuss-Hill average of measured elastic constants).", "Measured on ZnS (sphalerite, F-43m): longitudinal speed of sound 5.31 km/s (mean value for mineral).", "Measured on ZnS (F-43m): shear modulus 30.9 GPa (isotropic average of measured elastic constants).", "Measured on ZnS (β, F-43m): shear modulus 31.2 GPa.", "Measured on ZnS (cubic, F-43m): shear modulus 33 GPa (293 K, polycrystal average from single-crystal data).", "Measured on ZnS (F-43m): transverse speed of sound 2.776 km/s (295 K, Voigt-Reuss-Hill average of measured elastic constants).", "Measured on ZnS (sphalerite, F-43m): transverse speed of sound 2.56 km/s."], "structure": {"cell": {"a": 3.81, "c": 43.598}, "sites": [["Zn", "1a", 0, 0, 0], ["Zn", "1a", 0, 0, 0.143], ["Zn", "1a", 0, 0, 0.3572], ["Zn", "1a", 0, 0, 0.5714], ["Zn", "1a", 0, 0, 0.7143], ["Zn", "1b", "1/3", "2/3", 0.0715], ["Zn", "1b", "1/3", "2/3", 0.2857], ["Zn", "1b", "1/3", "2/3", 0.4287], ["Zn", "1b", "1/3", "2/3", 0.6428], ["Zn", "1b", "1/3", "2/3", 0.8572], ["Zn", "1c", "2/3", "1/3", 0.2143], ["Zn", "1c", "2/3", "1/3", 0.5], ["Zn", "1c", "2/3", "1/3", 0.7857], ["Zn", "1c", "2/3", "1/3", 0.9286], ["S", "1a", 0, 0, 0.0535], ["S", "1a", 0, 0, 0.1965], ["S", "1a", 0, 0, 0.4108], ["S", "1a", 0, 0, 0.6249], ["S", "1a", 0, 0, 0.7678], ["S", "1b", "1/3", "2/3", 0.1251], ["S", "1b", "1/3", "2/3", 0.3392], ["S", "1b", "1/3", "2/3", 0.4822], ["S", "1b", "1/3", "2/3", 0.6965], ["S", "1b", "1/3", "2/3", 0.9108], ["S", "1c", "2/3", "1/3", 0.2679], ["S", "1c", "2/3", "1/3", 0.5535], ["S", "1c", "2/3", "1/3", 0.8392], ["S", "1c", "2/3", "1/3", 0.9822]], "relaxed_in": "r²SCAN", "starting_structure": "a calculated one from the Materials Project"}, "ground_state": {"method": "r²SCAN", "program": "dft", "energy_above_hull_meV_per_atom": 0, "magnetic_order": "none"}, "run_times": {"this_property": ["r²SCAN relaxation in a fixed cell for the elastic constants, 5 runs (28 atoms, 64 k-points): from 16 s (1 step) to 58 s (3 steps) on 16 vCPUs (AMD EPYC), summing to 3.5 min."]}}